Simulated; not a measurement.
{"formula": "Ca4P6N12S", "space_group": "I-43m", "property": "Seebeck coefficient against doping and temperature", "of": {"carriers": "holes"}, "method": {"name": "Boltzmann equation at a constant relaxation time, on r²SCAN's bands with spin–orbit coupling", "program": "The DFT code and BoltzTraP2 26.3.1", "known_error": "In our only tests with gaps over 1 eV in r²SCAN, on three oxides and TiCoSb, whose gaps reach 2.2 eV, it fell short of all 14 measured coefficients, typically by a third."}, "notes": ["BoltzTraP2 interpolated the bands from 35 k-points that symmetry leaves distinct, and misses further points near the edges by about 2 meV.", "Each mass is that of one parabolic band with as many holes and the same conductivity or Seebeck coefficient.", "While one sign of carrier conducts, the coefficient depends on how the relaxation time changes with energy, and not on its length. The second set of values has scattering in proportion to the density of states, which in doped crystals missed measurements by more, nearly always falling short, and sometimes had the wrong sign.", "Doping only moves the Fermi level in the static crystal's bands, which is crude at 10²¹ per cm³. Phonon drag and polarons are left out, and whether the crystal can be so doped or so heated isn't calculated.", "The remaining notes are on the crystal's structure and ground state.", "The gap in r²SCAN is typically 20 to 30% too narrow, by our tests."], "caution": "Some of these results are doubtful; see the notes after them.", "structure": {"cell": {"a": 8.662}, "sites": [["Ca", "8c", 0.1802, 0.1802, 0.1802], ["P", "12d", 0.25, 0.5, 0], ["N", "24g", 0.1503, 0.1503, 0.4497], ["S", "2a", 0, 0, 0]], "relaxed_in": "r²SCAN", "starting_structure": "a guess, made by putting other elements into another crystal's structure, and relaxing or resizing it with learned potentials"}, "values": {"net_doping_per_cm3": [1e+18, 1e+19, 1e+20, 1e+21], "seebeck_coefficient_microvolt_per_K": {"300 K": [710, 512, 317, 143], "600 K": [796, 598, 400, 207], "900 K": [830, 631, 433, 235]}, "seebeck_coefficient_with_scattering_by_density_of_states_microvolt_per_K": {"300 K": [638, 440, 248, 91], "600 K": [768, 570, 374, 199], "900 K": [828, 630, 433, 243]}, "conductivity_over_relaxation_time_1e18_per_ohm_m_s": {"300 K": [0.0092, 0.092, 0.91, 8.1], "600 K": [0.0073, 0.073, 0.72, 6.8], "900 K": [0.0063, 0.063, 0.63, 6.1]}, "fermi_level_below_the_valence_band_top_eV": {"300 K": [-0.15, -0.09, -0.03, 0.05], "600 K": [-0.36, -0.24, -0.12, 0.01], "900 K": [-0.59, -0.41, -0.23, -0.04]}, "conductivity_mass_in_electron_masses": {"300 K": [3.1, 3.1, 3.1, 3.5], "600 K": [3.9, 3.9, 3.9, 4.2], "900 K": [4.4, 4.4, 4.5, 4.6]}, "seebeck_mass_in_electron_masses": {"300 K": [5.4, 5.4, 5.4, 5.7], "600 K": [5.2, 5.2, 5.2, 5.1], "900 K": [4.5, 4.5, 4.5, 4.3]}, "highest_power_factor_over_relaxation_time_1e10_W_per_m_K2_s": {"300 K": 16, "600 K": 29, "900 K": 34}, "doping_at_that_power_factor_per_cm3": {"300 K": 9e+20, "600 K": 1e+21, "900 K": 1e+21}, "seebeck_coefficient_at_that_power_factor_microvolt_per_K": {"300 K": 150, "600 K": 207, "900 K": 235}, "gap_of_these_bands_eV": 4.71}, "ground_state": {"method": "r²SCAN", "program": "dft", "energy_above_hull_meV_per_atom": 1, "magnetic_order": "none"}, "notes_on_the_results": {"notes": ["The bands have a gap of 4.71 eV, against a gap of 4.71 eV without spin–orbit coupling.", "Within 0.3 eV of their top, the valence bands have maxima at H (one valley, shared by 3 bands). Valleys with a barrier of under 15 meV between them count as one.", "The highest power factor is sought among the dopings of 10¹⁷ to 10²¹ per cm³ that give the coefficient the carriers' own sign, and leave the Fermi level within 0.5 eV of the gap. At 600 and 900 K it is still rising at one of those limits."]}, "run_times": {"this_property": ["r²SCAN+SOC single point with band energies, 3 runs (23 atoms, 3×3×3 k-mesh): from 12 s (bands at 8 k-points) to 44 s (bands at 49 k-points) on 16 vCPUs (AMD EPYC), summing to 72 s.", "BoltzTraP2, band interpolation and Boltzmann transport (23 atoms, 32 bands, 35 irreducible k-points): 7 s on 4 vCPUs (Intel Xeon).", "BoltzTraP2, band interpolation and search for valleys (23 atoms, 32 bands, 35 irreducible k-points): 2 s on 4 vCPUs (Intel Xeon).", "Together these used 20 vCPU-minutes."]}}